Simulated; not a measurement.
{"formula": "ZrO2", "space_group": "Fm-3m", "property": "point defect", "of": {"defect": "O vacancy"}, "method": {"name": "r²SCAN supercell at one k-point, searched from several starting structures in PBEsol, corrected for its size, and set against HSE06's band edges", "program": "VASP 6.6.1, with our DFT code for the band edges and the permittivity, and pydefect 0.10.1 for the correction", "known_error": "Seven anion vacancies' levels were 0.6 eV from measured ones on average; formation energies were 0.5 eV off for Schottky and Frenkel pairs, nearly all in halides, and a like calculation of neutral oxygen vacancies was 0.8 eV off."}, "notes": ["Charges from +2 to 0 were calculated, in a supercell of 60 atoms whose images lie 9.5 Å apart. There, at one mean-value k-point, away from Γ, VASP relaxed six defect structures with PBEsol, and then, with r²SCAN, the best at each charge that the defect held. A relaxation stops, often at its first step in the second functional, once it is predicted to gain under 4 meV more in the first or 8 meV in the second, and that gain is counted. One that runs out of steps may have up to 50 meV left. The size correction (after Kumagai and Oba) uses a static permittivity of 40.", "The remaining notes are on the crystal's structure and ground state.", "A real form can lie above another if it is made at high pressure or temperature. DFT can also misrank two forms, as r²SCAN puts rutile above anatase, and hcp Co above bcc.", "The gap in r²SCAN is typically 20 to 30% too narrow, by our tests."], "caution": "Some of these results are doubtful; see the notes after them.", "values": {"stable_charges": null, "transition_levels": null, "formation_energy_with_fermi_level_at_valence_band_top_eV": null, "formation_energy_with_fermi_level_in_mid_gap_eV": null}, "structure": {"cell": {"a": 5.089}, "sites": [["Zr", "4a", 0, 0, 0], ["O", "8c", 0.25, 0.25, 0.25]], "relaxed_in": "r²SCAN", "starting_structure": "a measured one from the Crystallography Open Database"}, "ground_state": {"method": "r²SCAN", "program": "our DFT code", "energy_above_hull_meV_per_atom": 56, "magnetic_order": "none"}, "notes_on_the_results": {"notes": ["The band edges are HSE06's, by our DFT code, 5.0 eV apart. Aligned by the mean electrostatic potential, HSE06's valence-band top lies 0.69 eV below r²SCAN's, and its conduction-band bottom 0.42 eV above r²SCAN's, whose gap is 3.87 eV with the supercell's settings. Unless it is said below, a deep level stays put while those edges move, so its depth changes by that edge's shift.", "The defect's levels aren't settled, since the perfect crystal itself gains by the distortion that the defect sets off.", "What follows is what came out all the same, and none of it is settled. Started from the distortion around one of the defect's states, the perfect supercell falls by 0.94 eV in PBEsol, and each state's energy may hold a gain of that kind. As the Fermi level rises through the gap, the defect's charge goes from +2 to +1, then 0. (+2/+1) lies 3.66 eV above the valence-band top and 1.32 eV below the conduction-band bottom. (+1/0) lies 3.90 eV above the valence-band top and 1.08 eV below the conduction-band bottom.", "At a charge of +2, its 4 nearest Zr (at first 2.20 Å away) move about 0.2 Å outwards, and its 6 nearest O (at first 2.54 Å away) move about 0.25 Å inwards. At a charge of +1, with one unpaired electron and 55% of the atoms' spin on two Zr, its 4 nearest Zr (at first 2.20 Å away) move about 0.1 Å outwards, and its 6 nearest O (at first 2.54 Å away) move by up to 0.1 Å outwards and 0.3 Å inwards. At a charge of 0, its 4 nearest Zr (at first 2.20 Å away) move about 0.05 Å inwards, and its 6 nearest O (at first 2.54 Å away) move by up to 0.2 Å outwards and 0.3 Å inwards.", "Formation energy, not settled: −2.85 eV with the Fermi level in mid-gap (−7.83 eV at the valence-band top and −0.27 eV at the conduction-band bottom), under the conditions of growth that favour the defect most, with a chemical potential, counted from the element at 0 K, of −5.25 eV for O, in equilibrium with solid ZrO (structure by analogy). Under the conditions that favour it least, it costs 4.15 eV more. Where the energy is below zero, the defect would form until it had moved the Fermi level.", "At a charge of +1 the defect can capture a hole from the valence-band top, which frees 3.66 eV. Its luminescence isn't settled, since its levels aren't, so these numbers are only for information. The atoms then move, by 5.7 amu^½ Å in mass-weighted distance, and give 0.85 eV to phonons, so the emission peaks at 2.81 eV. Of that relaxation, 0.29 eV is the correction for the cell's size, mostly for the ions' polarisation beyond it. The motion and its forces are only those within the cell. By the forces that set off that motion, the phonons' mean energy is 63 meV, and so the Huang–Rhys factor is 13. That makes the band 0.54 eV wide at half its height in the cold, and 0.59 eV at 300 K. The two states' parabolas cross 2.3 eV up, which is the classical barrier to capture without light. Any error in HSE06's gap passes into these energies.", "No run was made at a negative charge, since the search stops where PBEsol shows no level of the defect's own for more electrons, so such a state isn't ruled out.", "The remaining notes are on the crystal's structure and ground state.", "The crystal lies 56 meV per atom above another structure of this formula, a measured one (COD 2300296) in space group P2_1/c."]}, "run_times": {"this_property": ["Our DFT code, r²SCAN single point (3 atoms, 7×7×7 k-mesh): 2 s on 4 vCPUs (Intel Xeon 6975P-C).", "Our DFT code, HSE06 single point with band energies (3 atoms, 6×6×6 k-mesh, bands at 2 k-points): 5 s on 16 vCPUs (AMD EPYC).", "Our DFT code, r²SCAN single point with band energies (3 atoms, 8×8×8 k-mesh, bands at 4 k-points): 5 s on 4 vCPUs (AMD EPYC).", "Our DFT code, r²SCAN DFPT Γ-point phonons, permittivity and Born charges with their ground state (3 atoms, 7×7×7 k-mesh, 7×7×7 k-mesh for the density and further k-points of its own for the field's response): 3 s on 4 vCPUs (AMD EPYC 9R45).", "pydefect, finite-size charge corrections, 8 runs: 1 to 2 s each on 4 vCPUs, summing to 15 s.", "Its runs, timed or not, include those on the perfect crystal, and any on an element, but not those behind its hull of competing phases."]}}